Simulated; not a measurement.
{"material": "amorphous Zn₅₆Ga₂₆Sn₁₈ oxide", "nominal_atomic_percent": {"Ga": 11.26, "O": 56.71, "Sn": 7.79, "Zn": 24.24}, "how_its_cells_were_made": "The learned potential PET-MAD-S 1.6 cooled 6 melts of about 103 atoms (starting temperature 2800 to 3400 K) at 62 to 74 K/ps, with its pressure corrected to DFT's, to 45% of their starting temperature, and then to 300 K in a few ps. VASP, in r²SCAN+rVV10 without spin, then relaxed each glass's atoms and volume at 0 K. Springs kept the hot anions from pairing. So fast a quench leaves more disorder than a real glass has, and the composition may really crystallise or unmix.", "cell": "Number 6 of 6. One cell's values scatter about the glass's.", "atoms_in_the_cell": {"Ga": 12, "O": 59, "Sn": 8, "Zn": 25}, "structure": {"method": "A learned potential's quench, last relaxed in r²SCAN+rVV10 by our DFT code.", "cubic_cell_side_angstrom": 10.724, "positions_angstrom": {"Ga": [[5.82, 0.94, 5.49], [5.45, 6.43, 5.71], [1.55, 3.99, 0.05], [0.48, 6.91, 0.61], [0.67, 6.53, 5.08], [2.47, 5.57, 2.78], [8.23, 6.02, 7.83], [6.41, 5.12, 10.41], [4.42, 10.53, 1.29], [1.38, 10.45, 2.24], [8.21, 2.97, 7.58], [3.78, 2.75, 2.09]], "O": [[2.18, 1.3, 2.97], [10.65, 3.08, 0.04], [4.19, 9.36, 8.0], [2.28, 10.45, 5.84], [1.9, 4.99, 9.25], [6.39, 7.2, 4.14], [6.57, 6.3, 1.16], [7.46, 6.03, 6.15], [9.57, 6.58, 1.77], [5.11, 10.16, 4.68], [6.5, 0.67, 7.23], [2.87, 3.87, 3.32], [1.37, 1.99, 8.47], [5.44, 3.7, 1.99], [0.64, 5.53, 6.72], [8.98, 2.94, 5.92], [0.51, 0.41, 0.71], [0.3, 4.85, 4.13], [8.03, 1.21, 1.36], [4.94, 4.47, 9.59], [3.54, 4.4, 7.17], [1.6, 2.9, 5.79], [1.84, 6.97, 3.74], [7.28, 6.52, 9.37], [6.58, 3.53, 7.07], [0.97, 8.18, 6.2], [7.22, 8.84, 6.76], [9.36, 7.45, 7.44], [7.69, 4.55, 3.46], [3.54, 10.44, 10.38], [4.17, 7.27, 10.06], [5.21, 6.63, 7.51], [6.89, 9.62, 9.25], [8.51, 1.63, 8.79], [4.8, 1.22, 2.39], [0.67, 8.49, 1.55], [4.0, 7.62, 5.26], [7.73, 3.93, 10.68], [7.03, 1.8, 4.4], [4.16, 6.45, 2.45], [1.54, 5.48, 1.18], [8.11, 9.16, 3.79], [4.2, 1.87, 5.49], [2.86, 2.81, 0.49], [10.04, 2.3, 3.31], [9.95, 10.2, 8.81], [9.13, 4.46, 8.17], [5.85, 0.96, 10.53], [2.53, 7.25, 7.91], [9.35, 10.72, 6.03], [5.2, 4.84, 4.78], [5.76, 9.26, 1.53], [10.16, 6.27, 9.91], [3.11, 9.62, 2.38], [3.98, 1.62, 8.32], [1.05, 8.18, 9.76], [9.77, 7.25, 4.41], [8.78, 8.96, 0.84], [0.11, 9.99, 3.56]], "Sn": [[9.7, 8.51, 2.7], [8.12, 7.79, 5.36], [5.24, 0.16, 8.81], [3.75, 5.82, 8.67], [2.99, 8.69, 6.53], [8.28, 10.34, 7.72], [0.47, 7.02, 8.15], [5.96, 5.42, 2.94]], "Zn": [[10.47, 9.54, 10.54], [2.57, 1.43, 6.8], [2.65, 1.44, 9.86], [9.96, 1.73, 1.51], [6.67, 2.13, 2.49], [6.19, 9.15, 3.49], [4.96, 3.24, 7.95], [8.32, 7.12, 0.27], [7.16, 3.78, 5.18], [9.01, 1.37, 4.64], [3.41, 8.1, 3.48], [10.56, 3.91, 5.79], [10.47, 1.38, 9.23], [3.5, 0.48, 4.13], [0.32, 9.95, 5.52], [2.93, 8.71, 9.66], [1.68, 3.83, 7.63], [3.6, 3.72, 5.27], [7.31, 10.22, 0.56], [1.12, 2.72, 3.81], [6.16, 8.03, 8.37], [5.01, 7.53, 0.98], [9.44, 5.12, 3.11], [9.48, 4.43, 10.09], [7.39, 2.1, 10.45]]}}, "density": {"method": "The volume that VASP's r²SCAN+rVV10 gave after the learned potential's quench.", "known_error": "It was 4% from the measured density (root mean square) in 45 oxide glasses and dense films.", "g_per_cm3": 5.88}, "thermal_conductivity": {"method": "Calculated by the harmonic theory of Allen and Feldman, in r²SCAN+rVV10 without spin, by our plane-wave PAW DFT code. That relaxed the cell's atoms again at its volume, to 0.003 eV/Å, and found its force constants by perturbation theory, at 500 eV and Γ. They were interpolated to 4×4×4 wavevectors, with the long-ranged forces of the Born charges. A mode's diffusivity sums its couplings to the others by the heat flux, and we gave that sum's delta function a Gaussian's standard deviation of 0.95 meV, which is four spacings of the lower half of the modes. The modes have Bose–Einstein statistics, and the structure is frozen at every temperature. Anharmonicity, the long free paths of sound waves, any electrons' heat and a film's interfaces are left out.", "known_error": "It usually reads low, and it failed its check on films. For about 55 bulk oxide glasses at room temperature, it gave a median 0.8 of the measured value, and 0.65 to 1.1 for eight in ten. About a quarter of those were measured as diffusivities, which we multiplied by our own heat capacities. For 19 oxide and nitride films the median was 0.8 too, but that range was 0.5 to 1.6, and it predicted the changes between one laboratory's films no better than assuming none. In–Zn and In–Ga–Zn oxides read 0.45 to 0.75, and no oxide of Hf or Zr could be checked. Other temperatures are nearly unchecked, and the cold values can be much lower still, as Si₃N₄'s was at 100 K.", "at_300_k_w_per_m_k": 0.83, "along_x_y_and_z_at_300_k_w_per_m_k": [0.834, 0.78, 0.876], "by_temperature_w_per_m_k": {"100 K": 0.474, "150 K": 0.62, "200 K": 0.718, "250 K": 0.784, "300 K": 0.83, "400 K": 0.886, "500 K": 0.916, "600 K": 0.934}}, "dielectric_response": {"method": "Perturbation theory in r²SCAN+rVV10 by our DFT code, on a shifted 2×2×2 mesh, with the ions' part from the harmonic modes at Γ. One soft mode can dominate that part in a cell.", "known_error": "These weren't themselves checked against measurements. In 356 oxide cells both constants were a median 2% above those of a method in VASP, whose static constant erred by about 25% against measured oxides. That one was 1.6 to 1.8 times too high for five of nine films with much La or Zr, and only 0.4 to 0.6 of the four highest measured constants, those of Nb₂O₅, SrTa₂O₆, LaLuO₃ and a bismuth borate.", "electronic_dielectric_constant": 4.09, "static_dielectric_constant": 13.9, "mean_born_charges_e": {"Ga": 2.93, "O": -2.05, "Sn": 3.97, "Zn": 2.16}}, "run_times": ["r²SCAN+rVV10 relaxation, perturbation theory with a field and Allen–Feldman sums in our DFT code (104 atoms): 714 s on 16 vCPUs (AMD EPYC)."]}